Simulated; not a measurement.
{"series": "H in the O vacancy → the vacancy + H on a nearby anion, in a cell of charge +1, at the vacancy that O191 leaves in a stack of monoclinic HfO₂(001) on amorphous SiO₂, and in stacks of the same bonding, by the share of Zr among Hf and Zr", "what_changes": "the share of Zr among Hf and Zr", "about": "These values are gathered from the members' own records, and the series may have further members that aren't given here. A pair of members is compared in the methods that have both. The methods disagree on it if two put it in opposite orders, each by more than any stated margin, and it's otherwise too close to tell if one is within that margin. Signs are counted likewise. A percentage is null where the mean size is within the margin. Agreement between methods doesn't show that they're right.", "quantities": [{"quantity": "the barrier from the start, in eV", "methods_and_checks": ["Plane-wave PAW DFT, with waves that fade out about a cutoff of 510 eV and end at 561, the one k-point (¼, ¼, ¼) and 0.01 eV of Gaussian smearing. A learned potential proposed each route, and r²SCAN and HSE06 each relaxed its ends and its elastic band, unless a member's note says otherwise. The other hybrids are single points on HSE06's path, and the other functionals on r²SCAN's. Each member has its own lowest route, so the partner atoms can differ, as well as what the series changes. A route has a start and an end. Each is this route's own local minimum, with the reactants or the products side by side, and their lowest form can lie well under it. Against 10 measured activation energies of H₂'s reaction with dangling bonds and of the H's loss, with zero-point terms, HSE06 was 0.35 eV off on average (16% of their size). That missed our marks, but beat predicting no change between like cases. The others' mean misses were: HISS 0.36 eV (17%), r²SCAN 0.39 eV (18%). At the Si and Ge of a channel, its barriers counted from H₂ in the gas were on average 0.33 eV too low (21%), and its energies to free an H atom 0.48 eV too high (18%). Some of the measured barriers count from H₂ dissolved in the oxide, which could move that first error by 0.1 eV (6%) either way. Those are all in Si, SiGe, SiC or SiO₂, and no other material's, passivant's or step's energy was checked."], "members": [{"member": "0%: a vacancy of O, with monoclinic HfO₂", "note": "In HSE06 and r²SCAN the end lies under 0.03 eV below the top, and so is hardly a minimum.", "HSE06": 3.47, "HISS": 3.63, "r²SCAN": 3.57}, {"member": "100%: a vacancy of O, with monoclinic ZrO₂", "note": "In r²SCAN the program warned that the band's barrier is doubtful. In r²SCAN no point of the path is higher than its end, which stands for the top.", "HSE06": 2.65, "HISS": 2.87, "r²SCAN": 2.66}], "agreement": {"margin": 0.05, "all methods": {"on_each_member's_sign": {"agree": 2, "disagree": 0}, "on_each_pair's_order": {"agree": 1, "disagree": 0}}, "HISS against HSE06": {"on_each_member's_sign": {"agree": 2, "disagree": 0}, "on_each_pair's_order": {"agree": 1, "disagree": 0}, "mean_difference": 0.19, "mean_absolute_difference_as_percent_of_the_mean_size": 6.2, "mean_absolute_difference_in_changes_between_members_as_percent_of_their_mean_size": 7.3}, "r²SCAN against HSE06": {"on_each_member's_sign": {"agree": 2, "disagree": 0}, "on_each_pair's_order": {"agree": 1, "disagree": 0}, "mean_difference": 0.055, "mean_absolute_difference_as_percent_of_the_mean_size": 1.8, "mean_absolute_difference_in_changes_between_members_as_percent_of_their_mean_size": 11.0}}}, {"quantity": "the reverse barrier, in eV", "methods_and_checks": ["Plane-wave PAW DFT, with waves that fade out about a cutoff of 510 eV and end at 561, the one k-point (¼, ¼, ¼) and 0.01 eV of Gaussian smearing. A learned potential proposed each route, and r²SCAN and HSE06 each relaxed its ends and its elastic band, unless a member's note says otherwise. The other hybrids are single points on HSE06's path, and the other functionals on r²SCAN's. Each member has its own lowest route, so the partner atoms can differ, as well as what the series changes. A route has a start and an end. Each is this route's own local minimum, with the reactants or the products side by side, and their lowest form can lie well under it. Against 10 measured activation energies of H₂'s reaction with dangling bonds and of the H's loss, with zero-point terms, HSE06 was 0.35 eV off on average (16% of their size). That missed our marks, but beat predicting no change between like cases. The others' mean misses were: HISS 0.36 eV (17%), r²SCAN 0.39 eV (18%). At the Si and Ge of a channel, its barriers counted from H₂ in the gas were on average 0.33 eV too low (21%), and its energies to free an H atom 0.48 eV too high (18%). Some of the measured barriers count from H₂ dissolved in the oxide, which could move that first error by 0.1 eV (6%) either way. Those are all in Si, SiGe, SiC or SiO₂, and no other material's, passivant's or step's energy was checked."], "members": [{"member": "0%: a vacancy of O, with monoclinic HfO₂", "note": "In HSE06 and r²SCAN the end lies under 0.03 eV below the top, and so is hardly a minimum.", "HSE06": 0.02, "HISS": 0.03, "r²SCAN": 0.02}, {"member": "100%: a vacancy of O, with monoclinic ZrO₂", "note": "In r²SCAN the program warned that the band's barrier is doubtful. In r²SCAN no point of the path is higher than its end, which stands for the top.", "HSE06": 0.04, "HISS": 0.09, "r²SCAN": 0.0}], "agreement": {"margin": 0.05, "all methods": {"on_each_member's_sign": {"agree": 0, "disagree": 0, "too_close_to_tell": 2}, "on_each_pair's_order": {"agree": 0, "disagree": 0, "too_close_to_tell": 1}}, "HISS against HSE06": {"on_each_member's_sign": {"agree": 0, "disagree": 0, "too_close_to_tell": 2}, "on_each_pair's_order": {"agree": 0, "disagree": 0, "too_close_to_tell": 1}, "mean_difference": 0.03, "mean_absolute_difference_as_percent_of_the_mean_size": null, "mean_absolute_difference_in_changes_between_members_as_percent_of_their_mean_size": null}, "r²SCAN against HSE06": {"on_each_member's_sign": {"agree": 0, "disagree": 0, "too_close_to_tell": 2}, "on_each_pair's_order": {"agree": 0, "disagree": 0, "too_close_to_tell": 1}, "mean_difference": -0.02, "mean_absolute_difference_as_percent_of_the_mean_size": null, "mean_absolute_difference_in_changes_between_members_as_percent_of_their_mean_size": null}}}, {"quantity": "the reaction energy, in eV", "methods_and_checks": ["Plane-wave PAW DFT, with waves that fade out about a cutoff of 510 eV and end at 561, the one k-point (¼, ¼, ¼) and 0.01 eV of Gaussian smearing. A learned potential proposed each route, and r²SCAN and HSE06 each relaxed its ends and its elastic band, unless a member's note says otherwise. The other hybrids are single points on HSE06's path, and the other functionals on r²SCAN's. Each member has its own lowest route, so the partner atoms can differ, as well as what the series changes. A route has a start and an end. Each is this route's own local minimum, with the reactants or the products side by side, and their lowest form can lie well under it. Against 10 measured activation energies of H₂'s reaction with dangling bonds and of the H's loss, with zero-point terms, HSE06 was 0.35 eV off on average (16% of their size). That missed our marks, but beat predicting no change between like cases. The others' mean misses were: HISS 0.36 eV (17%), r²SCAN 0.39 eV (18%). At the Si and Ge of a channel, its barriers counted from H₂ in the gas were on average 0.33 eV too low (21%), and its energies to free an H atom 0.48 eV too high (18%). Some of the measured barriers count from H₂ dissolved in the oxide, which could move that first error by 0.1 eV (6%) either way. Those are all in Si, SiGe, SiC or SiO₂, and no other material's, passivant's or step's energy was checked."], "members": [{"member": "0%: a vacancy of O, with monoclinic HfO₂", "note": "In HSE06 and r²SCAN the end lies under 0.03 eV below the top, and so is hardly a minimum.", "HSE06": 3.45, "HISS": 3.6, "r²SCAN": 3.55}, {"member": "100%: a vacancy of O, with monoclinic ZrO₂", "note": "In r²SCAN the program warned that the band's barrier is doubtful. In r²SCAN no point of the path is higher than its end, which stands for the top.", "HSE06": 2.61, "HISS": 2.77, "r²SCAN": 2.66}], "agreement": {"margin": 0.05, "all methods": {"on_each_member's_sign": {"agree": 2, "disagree": 0}, "on_each_pair's_order": {"agree": 1, "disagree": 0}}, "HISS against HSE06": {"on_each_member's_sign": {"agree": 2, "disagree": 0}, "on_each_pair's_order": {"agree": 1, "disagree": 0}, "mean_difference": 0.155, "mean_absolute_difference_as_percent_of_the_mean_size": 5.1, "mean_absolute_difference_in_changes_between_members_as_percent_of_their_mean_size": 1.2}, "r²SCAN against HSE06": {"on_each_member's_sign": {"agree": 2, "disagree": 0}, "on_each_pair's_order": {"agree": 1, "disagree": 0}, "mean_difference": 0.075, "mean_absolute_difference_as_percent_of_the_mean_size": 2.5, "mean_absolute_difference_in_changes_between_members_as_percent_of_their_mean_size": 6.0}}}]}